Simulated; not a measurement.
{"formula": "CaWO4", "space_group": "I4_1/a", "property": "the elastic constants, and the bulk, shear and Young's moduli", "method": {"name": "small strains, starting from the crystal as relaxed in revPBE+D3", "program": "our DFT code", "run_in": "revPBE+D3", "as_run": ["Our DFT code strained the relaxed crystal, in revPBE+D3."], "in_general": "The cell is strained slightly along each independent direction, its atoms are relaxed, and the elastic constants are read from the stresses, in the ground state's own method and magnetic order. The moduli are Hill's means for a dense polycrystal at 0 K. They say how a perfect crystal gives at first, and nothing of when it yields or breaks. Our DFT code, VASP or ABINIT gives the forces and stresses, and our own scripts fit the constants to them. Outside our DFT code they also relax the atoms, and they correct VASP's stress for its cutoff."}, "notes": ["Our DFT code strained the relaxed crystal, in revPBE+D3."], "values": {"bulk_modulus_in_GPa": 75, "shear_modulus_in_GPa": 35, "Young's_modulus_in_GPa": 92}, "structure": {"origin_choice": 2, "cell": {"a": 5.264, "c": 11.445}, "sites": [["Ca", "4a", 0, 0.25, 0.125], ["W", "4b", 0, 0.25, 0.625], ["O", "16f", 0.1519, 0.0067, 0.7106]], "relaxed_in": "revPBE+D3", "starting_structure": "a measured one from the Crystallography Open Database"}, "notes_on_the_results": {"notes": ["Elastic constants in GPa (atoms relaxed under strains of about 1%, x along a and y in the plane of a and b): C₁₁ = 138, C₁₂ = 57.2, C₁₃ = 43.1, C₃₃ = 118, C₄₄ = 31.1, C₆₆ = 38.7, C₁₆ = −15.6.", "A polycrystal, by Hill's mean: bulk modulus 75.1 GPa, shear modulus 35.3 GPa, Young's modulus 91.5 GPa, Poisson's ratio 0.30."]}, "run_times": {"this_calculation": ["Our DFT code, revPBE+D3 relaxation in a fixed cell for the elastic constants, 3 runs (12 atoms, 128 k-points): from 9 s (5 steps) to 15 s (6 steps) on 16 vCPUs (Intel Xeon), summing to 37 s.", "Our DFT code, revPBE+D3 relaxation in a fixed cell for the elastic constants, 2 runs (12 atoms, 128 k-points): 8 s (2 steps) and 29 s (5 steps) on 4 vCPUs (Intel Xeon).", "Together these used 12 vCPU-minutes."]}}